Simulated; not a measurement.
{"formula": "La8Cu3O16", "space_group": "P1", "property": "orbital make-up of the electronic states", "method": {"name": "r²SCAN, with Löwdin's projections of the states", "program": "our DFT code", "known_error": "In our tests on 61 crystals, our DFT code and VASP agreed within 0.05 eV on a centre and 1 point on a share nine times in ten, but another choice of orbitals often changes a share by 10 to 60% of itself, and typically moves a centre by 0.1 eV, or by 0.3 for an early metal's d and 0.7 for a metal's p."}, "notes": ["Our DFT code projects the states on free atoms' orbitals, made orthogonal by Löwdin's method, and our own script averages over energy, so counts and shares are approximate.", "A shell's centre is the mean energy of the middle 80% of its filled states, over all its element's atoms, and its marks are the means around their 10% and 90% points. Its count includes its share of the bonds, so a formally empty shell has one too.", "What a shell has below the lowest energy that is counted, as in the 2s bands of N, O and F, is left out, so its count can be short.", "Energies are from the valence-band top, and states are counted down to −12 eV. A shell may have gaps between its marks, so its centre is a mean and needn't be a level. Weight in a distant band can pull a mark far out, and the centre too.", "The shares of the highest filled and the lowest empty state are means over any states that are degenerate with them. Those within 0.3 eV can differ, since a flatter band nearby can outweigh that state.", "The rest of the states lies in shells that aren't named, such as most elements' outer s, or in no orbital, as between the atoms. Most metals' empty p shells aren't projected on, so their neighbours' counts and shares take in part of that weight.", "The d shell of La is wide enough to take in part of the neighbours' states, so its weight in the filled states can be too high.", "The f shell of La is empty in the free atom, so its count is mixed in from other states, and its weight in the filled states depends much on the projection.", "The remaining notes are on the crystal's structure and ground state.", "r²SCAN can choose the wrong magnetic order, or give one to a crystal that really has none."], "caution": "The crystal's structure or ground state is in some doubt; see the notes after the results.", "structure": {"cell": {"a": 7.092, "b": 7.483, "c": 8.355, "alpha": 116.67, "beta": 96.7, "gamma": 105.22}, "sites": [["La", "1a", 0, 0, 0], ["La", "1a", -0.0017, 0.4815, 0.9964], ["La", "1a", 0.0009, 0.2417, 0.4864], ["La", "1a", 0.0072, 0.7248, 0.4841], ["La", "1a", 0.5479, 0.2027, 0.1345], ["La", "1a", 0.5516, 0.6879, 0.1378], ["La", "1a", 0.5547, 0.449, 0.6226], ["La", "1a", 0.5581, 0.934, 0.6244], ["Cu", "1a", 0.2778, 0.7157, 0.8116], ["Cu", "1a", 0.2766, 0.2145, 0.8093], ["Cu", "1a", 0.2775, 0.9648, 0.3106], ["O", "1a", 0.2731, 0.8382, 0.0595], ["O", "1a", 0.2792, 0.7246, 0.3102], ["O", "1a", 0.2819, 0.4703, 0.8113], ["O", "1a", 0.2733, 0.96, 0.8094], ["O", "1a", 0.2805, 0.5954, 0.5697], ["O", "1a", 0.2734, 0.3367, 0.0536], ["O", "1a", 0.2755, 0.2052, 0.3111], ["O", "1a", 0.2821, 0.0897, 0.5591], ["O", "1a", 0.6428, 0.0979, 0.3965], ["O", "1a", 0.6454, 0.8563, 0.8952], ["O", "1a", 0.6348, 0.3466, 0.9043], ["O", "1a", 0.6499, 0.6065, 0.4044], ["O", "1a", 0.9047, 0.3286, 0.2191], ["O", "1a", 0.9107, 0.8222, 0.2163], ["O", "1a", 0.9104, 0.5675, 0.7111], ["O", "1a", 0.9204, 0.0864, 0.7212]], "relaxed_in": "r²SCAN", "starting_structure": "a calculated one from the Materials Project"}, "values": {"filled_shells": {"La 5d": {"electrons_per_atom": 1.1, "centre_eV": -3.02, "lower_mark_eV": -4.9, "upper_mark_eV": -1.7}, "La 4f": {"electrons_per_atom": 0.2, "centre_eV": -2.16, "lower_mark_eV": -4.1, "upper_mark_eV": -1.1}, "Cu 3d": {"electrons_per_atom": 9.1, "centre_eV": -3.16, "lower_mark_eV": -5.6, "upper_mark_eV": -1.0}, "O 2p": {"electrons_per_atom": 4.8, "centre_eV": -2.66, "lower_mark_eV": -5.2, "upper_mark_eV": -1.2}}, "shares_within_0.3_eV_of_the_valence_band_top_percent": {"O 2p": 55, "Cu 3d": 36, "La 5d": 2, "La 4f": 1, "the rest": 5}, "shares_within_0.3_eV_of_the_conduction_band_bottom_percent": {"O 2p": 51, "Cu 3d": 40, "La 5d": 1, "La 4f": 1, "the rest": 7}, "shares_of_the_highest_filled_state_percent": {"O 2p": 58, "Cu 3d": 34, "La 4f": 1, "La 5d": 1, "the rest": 6}, "shares_of_the_lowest_empty_state_percent": {"O 2p": 48, "Cu 3d": 41, "La 5d": 2, "La 4f": 1, "the rest": 8}}, "ground_state": {"method": "r²SCAN", "program": "our DFT code", "energy_above_hull_meV_per_atom": 45, "magnetic_order": "antiferromagnetic"}, "notes_on_the_results": {"notes": ["The remaining notes are on the crystal's structure and ground state.", "Without a U, the gap in r²SCAN of a compound with moments on an open d shell can be several times too narrow."]}, "run_times": {"this_property": ["Our DFT code, r²SCAN single point with density of states (54 atoms, 48 k-points, 280-point k-mesh for the density of states, spin-polarised): 15 min on 16 vCPUs (AMD EPYC)."]}}